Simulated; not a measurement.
{"formula": "Ag2TeO5", "space_group": "Cc", "property": "spontaneous polarisation and its reversal", "method": {"name": "r²SCAN, with a search for a non-polar structure from which the Berry phase could be followed, at 0 K", "program": "The DFT code, with our own scripts for that search", "known_error": "In our tests on eight crystals a second program repeated the reference's energy within about 4 meV per atom, but those references all had sound paths to their crystals, and lay less than 200 meV per atom above them."}, "notes": ["The reference was relaxed with its symmetry held, and is given with its own axes, origin and order of sites.", "The search went on to far references, which take a large shear, or a shift of over 1.2 Å for some atom or 0.56 Å as a root mean square.", "Of five far references that were found, DFT was given only the two that a learned potential, PET-OMat, chose after relaxing each itself. No value here is the potential's.", "References were sought only in the crystal's primitive cell. An antipolar order that needs a larger cell wasn't tried, and could lie far lower, even below the crystal.", "The values leave out spin–orbit coupling."], "structure": {"cell": {"a": 11.803, "b": 5.994, "c": 7.275, "beta": 122.44}, "sites": [["Ag", "4a", 0, 0.0515, 0], ["Ag", "4a", 0.18, 0.4307, 0.4738], ["Te", "4a", 0.3613, 0.003, 0.3505], ["O", "4a", 0.0461, 0.3801, 0.0425], ["O", "4a", 0.1825, 0.0998, 0.6638], ["O", "4a", 0.3148, 0.3118, 0.3666], ["O", "4a", 0.3647, 0.1193, 0.0995], ["O", "4a", 0.4353, 0.2642, 0.8248]], "relaxed_in": "r²SCAN", "starting_structure": "a calculated one from the Alexandria database"}, "values": {"spontaneous_polarisation_μC_per_cm2": null, "switching_barrier_upper_bound_meV_per_atom": null, "polar_well_depth_upper_bound_meV_per_atom": 29.8, "ideal_switching_field_upper_bound_MV_per_cm": null, "reference_energy_above_the_crystal_meV_per_atom": 29.8, "reference_structure": {"space_group": "C2/c", "cell": {"a": 10.85, "b": 6.202, "c": 7.289, "beta": 115.23}, "sites": [["Ag", "8f", 0.1375, 0.4361, 0.1887], ["Te", "4a", 0, 0, 0], ["O", "4e", 0, 0.8864, 0.25], ["O", "8f", 0.0574, 0.2842, 0.4662], ["O", "8f", 0.1843, 0.1023, 0.1509]]}}, "ground_state": {"method": "r²SCAN", "program": "dft", "energy_above_hull_meV_per_atom": 41, "magnetic_order": "none"}, "notes_on_the_results": {"notes": ["No polarisation or barrier is given. The reference is a non-polar structure halfway to the reversed crystal, but it has no gap, or one under 0.15 eV, in r²SCAN (whose gaps are usually too narrow). Each atom is taken straight to a nearby place of its kind in the reversed copy, so routes on which a group turns far, and most on which layers slide, aren't tried.", "A far one, in space group P-1, lies 103 meV per atom above the crystal. It gives no polarisation, since it has no gap, or one under 0.15 eV, in r²SCAN (whose gaps are usually too narrow).", "The remaining notes are on the crystal's structure and ground state.", "At its size, the gap in r²SCAN is typically 20 to 40% too narrow, by our tests, and can be under half the real one."]}, "run_times": {"this_property": ["r²SCAN relaxation, 7 runs (16 atoms): from 15 s (100 k-points, 9 steps) to 39 s (100 k-points, 18 steps) on 16 vCPUs, summing to 2.7 min.", "r²SCAN single point, 2 runs (16 atoms): 23 s (448 k-points) and 28 s (490 k-points) on 16 vCPUs.", "The learned potential PET-OMat, screening of polarisation-switching paths (16 atoms, 5 paths): 26 s on 4 vCPUs (Intel Xeon).", "Together these used 58 vCPU-minutes."]}}